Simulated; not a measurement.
{"formula": "Ba2NiCu2", "space_group": "R-3m", "property": "magnetic moments under pressure", "method": {"name": "r²SCAN+rVV10, from cells of slightly less and more volume with the shape and atoms relaxed, at 0 K", "program": "dft", "known_error": "In our tests of r²SCAN on three strongly magnetic metals, the net moment's fall with pressure was within 12% of the measured one in two of them, but three times too small in YFe₂, and in 29 crystals whose d ln m/d ln V was 1 or more, another meta-GGA found no magnetic order in half, and typically differed by a factor of two in the rest."}, "notes": ["The remaining notes are on the crystal's structure and ground state.", "r²SCAN+rVV10 can give a metal moments that are too large, or that the real one lacks, and can choose the wrong order."], "caution": "Some of these results are doubtful; see the notes after them.", "values": {"log_moment_slope_with_log_volume": null, "hydrostatic_bulk_modulus_GPa": null}, "structure": {"cell": {"a": 4.189, "c": 27.398}, "sites": [["Ba", "6c", 0, 0, 0.4281], ["Ni", "3a", 0, 0, 0], ["Cu", "6c", 0, 0, 0.3199]], "relaxed_in": "r²SCAN+rVV10", "starting_structure": "a calculated one from the Alexandria database"}, "ground_state": {"method": "r²SCAN+rVV10", "program": "dft", "energy_above_hull_meV_per_atom": 52, "magnetic_order": "antiferromagnetic"}, "notes_on_the_results": {"notes": ["Under pressure no slope is given, since this state's structure is not its own minimum.", "Its elastic constants didn't settle whether the structure is mechanically stable, and these results are for it with its symmetry kept.", "The remaining notes are on the crystal's structure and ground state.", "Relaxing the crystal in its magnetic order failed or led to another order, so its structure is not its own minimum."]}}